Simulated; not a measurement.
{"title": "HBr splitting its H–Br bond, from starts over GaBr and As, on bare In₀.₅Ga₀.₅As(110) (after 1 HBr)", "sort": "a cation's further halogenation", "process": "chemical etching, by neutral molecules or atoms in a vacuum, with no ions, light or solvent", "equation": "*GaBr + HBr(g) → *GaBr–Br + H (on 1 As), where Br63 is shared with Ga56", "notation": "A star marks an atom that is bound to the rest of the solid, a dot a dangling bond, and (g) one molecule or atom in the gas. A cation is written with every halogen that touches it, shared ones included, and without its other anions, so that isn't its valence.", "surface": "bare In₀.₅Ga₀.₅As(110). The surface had already been through *Ga + *As + HBr(g) → *Ga–Br + *As–H. Each earlier step gave the lowest such product that a search found, whatever its barrier.", "molecules": ["HBr, hydrogen bromide"], "series": [{"series": "A molecule parts over two of the surface's atoms (the etchant: HBr; the proton's relay: none; the earlier steps: 1 × HBr on one cation; the atoms to which its halves are drawn: a cation and As)", "what_changes": "the surface and its site", "here": "bare In₀.₅Ga₀.₅As(110); Ga and As"}, {"series": "A molecule parts over two of the surface's atoms (the etchant: HBr; the proton's relay: none; the surface: bare In₀.₅Ga₀.₅As(110); the atoms to which its halves are drawn: Ga and As; the earlier steps' gas: HBr)", "what_changes": "the number of earlier steps on that atom", "here": "1"}, {"series": "A molecule parts over two of the surface's atoms (the etchant: HX; the proton's relay: none; the surface: bare In₀.₅Ga₀.₅As(110); the earlier steps: 1 × HX on one Ga; the atoms to which its halves are drawn: Ga and As)", "what_changes": "the halogen X", "here": "Br"}], "method": {"slab": "The slab was cut from the bulk crystal, with 5 atomic layers and a bare, relaxed back. The lowest 2 are held. For this record DFT relaxed all but the 24 held atoms of the slab's 62 (Ga₁₅In₁₅As₃₀HBr), in a periodic cell of 10.16 by 14.35 Å at 90° (1.46 nm²) that is 25 Å high. The cell's sides and the held atoms' places were set beforehand, with our DFT code, another plane-wave PAW code.", "dft": "Plane-wave PAW DFT in VASP 6.6.1, with a cutoff of 500 eV, a 2×2 mesh of k-points shifted from Γ by 0.5 and 0.5 of a step, Gaussian smearing of 0.01 eV and a dipole correction. Each gas is one molecule in a box, at the same cutoff. The PAW datasets are VASP's As_GW, As_d, Br_GW, Ga_d, H_GW and In_d, whose projectors are applied in real space on slabs. Of an element's two, the one with the d shell as valence is for its atoms in the bonds that the search named, those that leave, those bound to N, O or F before the step, and a gas's. Structures were converged on r²SCAN+rVV10's own forces, to 0.045 eV/Å unless a doubt says otherwise, by our optimiser, in which a learned potential only chooses the next point. Each energy is then a single point from a fresh start, with its total moment held at a whole number. Where a closed shell on a slab had orbitals that polarise easily, or a narrow gap, a start with opposed moments was tried too, and a triplet if that won, if the gap was narrow or, in r²SCAN+rVV10, if one atom had filled and empty levels close together. A molecule with a small gap was tried at other total moments. Other methods began from r²SCAN+rVV10's moments, and on a slab kept an open shell's total. The lowest state is given, and that search can miss a lower one. The values in HSE06-D3(BJ), rev-vdW-DF2 and RPBE are such single points on r²SCAN+rVV10's structures, and not those methods' own minima or saddles. RPBE has no dispersion term, so can put a state that dispersion binds, as it does a large adsorbed molecule, far too high. Short launches in RPBE start each run, seed its spins, and print the charges of r²SCAN+rVV10's orbitals, which they then hold still. Their energies and forces, of which VASP can warn, aren't used. HSE06's exact exchange is on VASP's coarser grid (PRECFOCK = Fast), which by an estimate puts about 1% of such cases off by 0.02 to 0.05 eV, or over 10% of a small value.", "search": "Paths were searched with the potential PET-MAD (PET-MAD-S 1.6, learned from r²SCAN without spin), with D3(BJ) added. From 4 choices of reacting atoms it relaxed 100 poses with the bonds half made, tried to climb from 10 of them to saddles, and drove the bonds from 10 other starts, and found 9 paths, repeats included. The choices were of these sorts: over two bonded atoms; over two atoms that aren't bonded. 3 of the lowest paths were then tried in DFT. The record gives one that runs downhill from the gas if there is one, and otherwise the lowest, preferring those without side reactions. Each saddle has a negative curvature in DFT, and was followed down on both sides. A lower path, or another reaction altogether, may exist. Any barrier between the gas and the path's start wasn't searched for in DFT. Beside those counts, a second search from 26 new starts, with another learned potential, offered DFT one further path.", "zero_point_terms": "They are harmonic, from the vibrations of 10 atoms at and around the reacting bonds, with all the others held. DFT's are from central differences of 0.03 Å, which soften the turning of an X–H, so that a free H₂'s or HF's reads up to about 200i cm⁻¹. "}, "known_errors": ["This sort of step hasn't been checked against measurements. Where 17 saddles from the same search were set against experiments, mostly for small molecules on silicon and metals, r²SCAN+rVV10's energy from the gas was off by 0.38 eV on average (70% of their mean size), and too low in 16. These checks, and any counts of repeated searches, are from calculations in our DFT code, another code. The quickest 26 of 28 steps that were searched afresh in both codes had the same sort of outcome, though in one a search found only a part of the path. Their r²SCAN+rVV10 barriers and other energies differed by a mean 0.018 eV (under 2%), and by at most 0.05 eV but for two reaction energies (0.13 and 0.28 eV), whose searches probably found different products. The other 2 weren't compared.", "In a random 44 steps with a whole barrier, a harder search from another seed moved that by a mean 0.04 eV (3%), and lowered no highest saddle by over 0.05 eV, but in two it found only a barrier 0.3 or 0.5 eV (5 or 48%) higher. Of eight with a partial or stray path, it lowered one by 1.05 eV (75% of those barriers' mean). Of 11 with no barrier, it gave a saddle in one. ", "Energies are electronic ones, extrapolated to no smearing, with no zero-point, thermal or entropy terms and no spin–orbit coupling. They hold for this slab and coverage, and the slab's size wasn't varied for this case.", "A surface that earlier steps prepared may not be in its lowest form. "], "doubts": ["The alloy is modelled as ordered, with alternate cube planes of In and Ga, so that the two alternate along the face's chains.", "Some of these results are doubtful; see the notes after them."], "reacting_bonds": {"mechanism_searched": "The molecule's Br goes to Ga. Its H is drawn towards As, but may end elsewhere.", "site_and_mechanism": "over two bonded atoms", "bonds_to_form": ["Ga55–Br63"], "bonds_to_break": ["Br63–H64"], "pairs_that_the_search_drew_together": ["As58–H64"], "bonds_free_to_break_or_stay": ["Ga55–As58"]}, "outcome": "One saddle was found on the path. On its path the gas has already split at other atoms by the path's start, at -1.44 eV in r²SCAN+rVV10, and the way on to the named cation is uphill.", "values": [{"quantity": "barrier, for a later part of the step", "definition": "The energy of the saddle less that of the path's start.", "eV": {"r²SCAN+rVV10": 0.94, "HSE06-D3(BJ)": 1.05, "rev-vdW-DF2": 0.78, "RPBE": 0.69}, "agreement": "The slab's 3 methods with dispersion span 0.27 eV, or 29% of r²SCAN+rVV10's value.", "zero_point_term_to_add_eV": {"r²SCAN+rVV10": -0.01}}, {"quantity": "saddle's energy from the gas, for a later part of the step", "definition": "The energy of the saddle less that of the reactants apart. It's negative where the saddle lies below the gas's level.", "eV": {"r²SCAN+rVV10": -0.5, "HSE06-D3(BJ)": -0.51, "rev-vdW-DF2": -0.5, "RPBE": -0.1}, "agreement": "The slab's 3 methods with dispersion agree on the sign, and span 0.01 eV, or 2% of r²SCAN+rVV10's value. RPBE, without dispersion, has the same sign as r²SCAN+rVV10.", "zero_point_term_to_add_eV": {"r²SCAN+rVV10": 0.05}}, {"quantity": "reverse barrier, for a part of the step", "definition": "The energy of the saddle less that of the path's end.", "eV": {"r²SCAN+rVV10": 0.13, "HSE06-D3(BJ)": 0.07, "rev-vdW-DF2": 0.13, "RPBE": 0.19}, "agreement": "The slab's 3 methods with dispersion span 0.06 eV, or 46% of r²SCAN+rVV10's value.", "zero_point_term_to_add_eV": {"r²SCAN+rVV10": -0.01}}, {"quantity": "adsorption energy"}, {"quantity": "reaction energy", "definition": "The energy of the path's end less that of the reactants apart. It's negative where the step releases energy. The product is the minimum in which this path ends, and may not be the lowest.", "eV": {"r²SCAN+rVV10": -0.63, "HSE06-D3(BJ)": -0.58, "rev-vdW-DF2": -0.63, "RPBE": -0.29}, "agreement": "The slab's 3 methods with dispersion agree on the sign, and span 0.05 eV, or 8% of r²SCAN+rVV10's value. RPBE, without dispersion, has the same sign as r²SCAN+rVV10.", "zero_point_term_to_add_eV": {"r²SCAN+rVV10": 0.06}}], "notes": ["No rate is given, since the barrier or the vibrations that were calculated don't support one."], "states": {"about": "All of these are r²SCAN+rVV10's, unless a key names another method. An atom's number is its place in the cell, and a bonded neighbour is any atom within about 1.3 times the sum of the covalent radii, which at a saddle can be a mere contact. Energies count from the surface before the step, with any arriving gas far away. An imaginary wavenumber is from DFT's curvature along a direction that the optimiser's model gave, so its size is roughly a lower limit. Stiff vibrations are the harmonic ones above 1300 cm⁻¹, of the atoms around the reacting bonds alone. A slab's gap and edges are those of the whole thin slab at its k-points, surface states and underside included, so they aren't the material's own. Those points omit Γ, so they can overstate even the slab's gap, and serve only to compare states. Where a molecule has no bound empty level, its LUMO is a state of its box. The dipole is the whole cell's, and is positive where its positive end is on top. Bader's charges are from VASP's smooth valence density, in basins that critic2 found, and in tests lay up to 0.23 e from those of our DFT code (about 6% of Si's, and 10% of H's). ", "in_order": [{"state": "the surface before the step", "is": "a minimum", "lengths_Å": {"Ga55–As58": 2.44}, "stiff_vibrations_per_cm": [2217], "bonded_neighbours_Å": {"Ga55": "Br61 2.35, As58 2.44, As46 2.47, As49 2.54", "As58": "Ga55 2.44, In53 2.59, In42 2.63"}, "bader_charges_e": {"Ga55": 0.88, "As58": -0.61}, "gap_eV": {"r²SCAN+rVV10": 1.64, "HSE06-D3(BJ)": 2.0}, "band_edges_from_the_vacuum_eV": {"r²SCAN+rVV10": {"highest_filled": -5.61, "lowest_empty": -3.97}, "HSE06-D3(BJ)": {"highest_filled": -5.77, "lowest_empty": -3.77}}, "dipole_e_Å": -0.19}, {"state": "the arriving gas", "is": "a molecule of HBr", "lengths_Å": {"Br63–H64": 1.42}, "stiff_vibrations_per_cm": [2650], "bonded_neighbours_Å": {"Br63": "H64 1.42", "H64": "Br63 1.42"}, "bader_charges_e": {"Br63": -0.13, "H64": 0.13}, "homo_lumo_gap_eV": {"r²SCAN+rVV10": 6.77, "HSE06-D3(BJ)": 7.31}}, {"state": "the adsorbed complex", "is": "a minimum off the path, the lowest that was found with the gas whole, which may lie at another site", "energy_eV": -0.72, "lengths_Å": {"Br63–H64": 1.55, "Br63–In53": 2.89, "H64–Br61": 1.97}, "stiff_vibrations_per_cm": [1380, 2213], "bonded_neighbours_Å": {"In53": "As58 2.60, As50 2.62, As38 2.63, Br63 2.89", "Br61": "Ga55 2.45", "Br63": "H64 1.55, In53 2.89", "H64": "Br63 1.55"}, "bader_charges_e": {"In53": 0.81, "Br61": -0.5, "Br63": -0.34, "H64": 0.27, "sum over the atoms from the gas": -0.07}, "gap_eV": {"r²SCAN+rVV10": 1.66, "HSE06-D3(BJ)": 2.02}, "dipole_e_Å": -0.08, "other_bonds_since_the_reactants": "In53–Br63 formed"}, {"state": "the path's start", "is": "a minimum", "energy_eV": -1.44, "lengths_Å": {"Ga55–Br63": 4.94, "Br63–H64": 3.36, "As58–H64": 1.51, "Ga55–As58": 2.47}, "stiff_vibrations_per_cm": [2205, 2228], "bonded_neighbours_Å": {"Ga55": "Br61 2.32, As46 2.44, As49 2.47, As58 2.47", "As58": "H64 1.51, Ga55 2.47, In53 2.64, In42 2.66", "Br63": "Ga56 2.39", "H64": "As58 1.51"}, "bader_charges_e": {"Ga55": 0.94, "As58": -0.32, "Br63": -0.59, "H64": -0.17, "sum over the atoms from the gas": -0.76}, "gap_eV": {"r²SCAN+rVV10": 1.65, "HSE06-D3(BJ)": 2.02}, "dipole_e_Å": -0.36, "other_bonds_since_the_reactants": "Ga56–Br63 formed"}, {"state": "the saddle", "is": "a saddle", "energy_eV": -0.5, "lengths_Å": {"Ga55–Br63": 3.06, "Br63–H64": 3.18, "As58–H64": 1.51, "Ga55–As58": 2.42}, "angles_deg": {"H64–Br63–Ga55": 58, "As58–Ga55–Br63": 88}, "stiff_vibrations_per_cm": [2193, 2209], "bonded_neighbours_Å": {"Ga55": "Br61 2.29, As49 2.42, As58 2.42", "As58": "H64 1.51, Ga55 2.42, In42 2.66, In53 2.68", "Br63": "Ga56 2.50", "H64": "As58 1.51"}, "bader_charges_e": {"Ga55": 0.98, "As58": -0.28, "Br63": -0.59, "H64": -0.19, "sum over the atoms from the gas": -0.78}, "gap_eV": {"r²SCAN+rVV10": 1.62, "HSE06-D3(BJ)": 2.0}, "dipole_e_Å": -0.23, "other_bonds_since_the_reactants": "Ga56–Br63 formed, and As46–Ga55 parted"}, {"state": "the path's end", "is": "a minimum", "energy_eV": -0.63, "lengths_Å": {"Ga55–Br63": 2.52, "Br63–H64": 3.32, "As58–H64": 1.52, "Ga55–As58": 2.46}, "stiff_vibrations_per_cm": [2173, 2184], "bonded_neighbours_Å": {"Ga55": "Br61 2.30, Br63 2.52, As49 2.46, As58 2.46", "As58": "H64 1.52, Ga55 2.46, In42 2.66, In53 2.69", "Br63": "Ga55 2.52, Ga56 2.66", "H64": "As58 1.52"}, "bader_charges_e": {"Ga55": 1.05, "As58": -0.3, "Br63": -0.54, "H64": -0.21, "sum over the atoms from the gas": -0.75}, "gap_eV": {"r²SCAN+rVV10": 1.59, "HSE06-D3(BJ)": 1.96}, "dipole_e_Å": -0.2, "other_bonds_since_the_reactants": "Ga56–Br63 formed, and As46–Ga55 parted"}]}, "structures": {"about": "Positions in Å of the reacting groups and the atoms that hold them, with the vacuum along +z. The minima and saddles are r²SCAN+rVV10's. The slab is periodic in its plane, so two bonded atoms may be printed a cell apart.", "the path's start": "In42 6.90 5.90 12.56; As46 6.07 1.00 12.64; As49 9.37 2.30 14.41; In53 3.40 5.14 14.32; Ga55 6.91 2.19 14.60; Ga56 10.37 7.20 14.59; As58 5.94 4.46 14.57; Br61 6.39 1.24 16.65; Br63 9.74 5.80 16.41; H64 6.50 5.16 15.79", "the saddle": "In42 6.87 5.93 12.47; As46 6.24 1.20 12.95; As49 9.67 2.35 14.45; In53 3.30 5.07 14.25; Ga55 7.62 3.20 15.43; Ga56 10.26 7.13 14.50; As58 5.93 4.76 14.67; Br61 7.14 2.23 17.45; Br63 9.32 5.61 16.25; H64 6.20 5.86 15.67", "the path's end": "In42 6.85 5.91 12.49; As46 6.23 1.18 12.94; As49 9.66 2.43 14.54; In53 3.37 5.07 14.26; Ga55 7.95 3.70 15.78; Ga56 10.31 7.20 14.40; As58 6.00 4.80 14.76; Br61 7.45 2.72 17.80; Br63 9.36 5.71 16.38; H64 6.15 6.06 15.58"}, "notes_on_the_results": {"doubts": ["At the path's start Br63–H64 parted already. No saddle was located for that, and one may lie higher.", "One of the potential's lowest adsorbed complexes reacted as DFT relaxed it, by this step or another, so there may be a way with no barrier."]}, "run_times": ["search for the lowest product with the learned potential PET-MAD and D3(BJ), 2 runs (62 to 64 atoms): 127 to 174 s each on 16 vCPUs (AMD EPYC).", "r²SCAN+rVV10 relaxation in VASP, with the learned potential PET-MAD choosing the steps, 9 runs (60 to 64 atoms): 746 to 3,260 s each on 32 vCPUs (AMD EPYC, Intel Xeon).", "r²SCAN+rVV10 single point in VASP, after a rough start in RPBE, 12 runs (60 to 64 atoms): 1,083 to 3,492 s each on 32 vCPUs (AMD EPYC, Intel Xeon).", "r²SCAN+rVV10 relaxation of a molecule in VASP, with the learned potential PET-MAD choosing the steps (2 atoms): 61 s on 8 vCPUs (AMD EPYC).", "r²SCAN+rVV10 single point of a molecule in VASP, after a rough start in RPBE (2 atoms): 95 s on 8 vCPUs (AMD EPYC).", "relaxations with the learned potential PET-MAD and D3(BJ) (62 atoms): 91 s on 8 vCPUs (AMD EPYC).", "search for the step's paths with the learned potential PET-MAD and D3(BJ) (64 atoms): 694 s on 16 vCPUs (AMD EPYC).", "starts for a second search with the learned potential PET-MAD and D3(BJ) (64 atoms): 182 s on 8 vCPUs (AMD EPYC).", "searches for saddles and their ends with a learned potential, and not DFT (64 atoms): 50 s on one shared H100.", "single points on a second search's paths with the learned potential PET-MAD and D3(BJ) (64 atoms): 21 s on 4 vCPUs (AMD EPYC).", "r²SCAN+rVV10 search for saddles and their ends in VASP, with the learned potential PET-MAD choosing the steps, 3 runs (64 atoms): 6,559 to 12,409 s each on 32 vCPUs (AMD EPYC).", "rev-vdW-DF2 single point of a molecule in VASP, after a rough start in RPBE (2 atoms): 32 s on 8 vCPUs (AMD EPYC).", "RPBE single point of a molecule in VASP, after a rough start in RPBE (2 atoms): 15 s on 8 vCPUs (AMD EPYC).", "HSE06-D3(BJ) single point of a molecule in VASP, after a rough start in RPBE (2 atoms): 23 s on 8 vCPUs (AMD EPYC).", "rev-vdW-DF2 single point in VASP, after a rough start in RPBE, 5 runs (62 to 64 atoms): 720 to 1,538 s each on 32 vCPUs (AMD EPYC, Intel Xeon).", "RPBE single point in VASP, after a rough start in RPBE, 5 runs (62 to 64 atoms): 633 to 814 s each on 32 vCPUs (AMD EPYC).", "HSE06-D3(BJ) single point in VASP, after a rough start in RPBE, 5 runs (62 to 64 atoms): 8,519 to 9,679 s each on 32 vCPUs (AMD EPYC).", "r²SCAN+rVV10 force constants by finite differences in VASP, 5 runs (62 to 64 atoms): 8,268 to 13,627 s each on 32 vCPUs (AMD EPYC, Intel Xeon).", "r²SCAN+rVV10 force constants by finite differences in VASP (2 atoms): 238 s on 8 vCPUs (AMD EPYC)."]}